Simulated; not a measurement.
{"formula": "K3HoSi2O7", "space_group": "P6_3/mcm", "property": "refractive index and optical absorption", "method": {"name": "r²SCAN by independent particles, moved to HSE06's gap, without excitons, local fields, phonons or spin–orbit coupling", "program": "our DFT code", "known_error": "We have no test with 4f electrons held in the core, and in our tests on 54 other crystals with direct gaps over 1.2 eV, it missed the refractive index measured below the gap by 3% on average."}, "notes": ["The 4f electrons of Ho are held in the core, so every transition from or to them is missing, and the real crystal can absorb light below these onsets.", "The remaining notes are on the crystal's structure and ground state.", "Ho is calculated as trivalent, with its 4f electrons held in the core, so their moment and levels are left out. Its PAW file is pslibrary's, regenerated with an added f projector that was set by agreement with VASP.", "The gap in r²SCAN is usually too narrow, but the 4f levels that are left out, above all Pr's and Tb's, can really lie inside a wide gap, and make the real one narrower still."], "values": {"refractive_index_at_long_wavelengths": 1.61, "electronic_permittivity": 2.59, "refractive_index_at_589_nm": 1.62, "birefringence_at_long_wavelengths": 0.0, "birefringence_at_589_nm": 0.001, "abbe_number": 62, "onset_of_direct_absorption_at_1_per_μm_eV": 6.38, "onset_above_band_gap_eV": 1.03, "onset_of_direct_absorption_at_10_per_μm_eV": 7.25, "direct_absorption_at_589_nm_per_μm": 0, "efficiency_of_an_ideal_solar_cell_0.5_μm_thick_by_direct_absorption_percent": 0.0}, "structure": {"cell": {"a": 9.828, "c": 14.315}, "sites": [["K", "2b", 0, 0, 0], ["K", "4c", "1/3", "2/3", 0.25], ["K", "12k", 0.3319, 0, 0.0905], ["Ho", "2a", 0, 0, 0.25], ["Ho", "4d", "1/3", "2/3", 0], ["Si", "12k", 0.3419, 0, 0.6428], ["O", "6g", 0.5914, 0, 0.25], ["O", "12k", 0.1771, 0, 0.648], ["O", "24l", 0.1558, 0.4777, 0.5914]], "relaxed_in": "r²SCAN", "starting_structure": "a measured one from the Crystallography Open Database"}, "ground_state": {"method": "r²SCAN", "program": "our DFT code", "energy_above_hull_meV_per_atom": 0, "magnetic_order_without_4f_moments": "none"}, "notes_on_the_results": {"notes": ["Every transition is moved up by 1.05 eV, which makes the least direct gap 5.35 eV, as in HSE06. That is also its band gap.", "The transition across r²SCAN's least direct gap, at Γ, is forbidden or nearly so: its Kane energy 2|p|²/m is under 0.01 eV. The first transition at that point whose mean Kane energy is 1 eV or more lies 1.23 eV higher.", "Direct absorption that is under 1 per μm, but can still matter in a thick piece, begins at the least direct gap of 5.35 eV.", "Some polarisation reaches 1 per μm at 6.11 eV, and at 6.60 eV all of them do, a spread of 0.48 eV. By axis, it is first reached at 6.60 eV across c and 6.11 eV along c.", "Up to 12 eV, the mean ε₂, smoothed by 0.1 eV, has peaks of 2.4 at 9.5 eV and 3.2 at 10.7 eV.", "The onsets share the error of HSE06's gap. In our tests on crystals other than halides to which it gave 4 to 6 eV, HSE06 missed 14 measured band gaps by 0.4 eV on average, nearly always too narrow, and 28 edges of absorption by as much, either way."]}, "run_times": {"this_property": ["Our DFT code, HSE06 single point with band energies (78 atoms, 2×2×2 k-mesh, bands at 3 k-points): 11 min on 32 vCPUs (Intel Xeon).", "Our DFT code, r²SCAN single point with independent-particle optics (78 atoms, 18 k-points, 541 bands, k·p interpolation between the k-points): 78 s on 16 vCPUs (AMD EPYC).", "Our DFT code, r²SCAN single point with independent-particle optics (78 atoms, 18 k-points, 1 k-point for the optics, 168 empty bands): 45 s on 16 vCPUs (AMD EPYC).", "Together these used 6.4 vCPU-hours."]}}